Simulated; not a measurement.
{"formula": "TbH2Br", "space_group": "R-3m", "property": "Seebeck coefficient against doping and temperature", "of": {"carriers": "holes"}, "method": {"name": "Boltzmann equation at a constant relaxation time, on r²SCAN's bands with spin–orbit coupling and without rVV10", "program": "VASP 6.6.1 and BoltzTraP2 26.3.1", "known_error": "In our only tests with gaps over 1 eV in r²SCAN, on three oxides and TiCoSb, whose gaps reach 2.2 eV, it fell short of all 14 measured coefficients, typically by a third. Our checks add no k-points between the lines that a note describes, so a value can occasionally be off by several times what they show, above all where many bands cross near an edge, as in a supercell."}, "notes": ["The bands are VASP's, with its own PAW files, since our DFT code can't give spin–orbit coupling with the PAW files that we made to hold 4f in the core. So their gap without the coupling can differ from the ground state's.", "Each mass is that of one parabolic band with as many holes and the same conductivity or Seebeck coefficient.", "While one sign of carrier conducts, the coefficient depends on how the relaxation time changes with energy, and not on its length. The second set of values has scattering in proportion to the density of states, which in doped crystals missed measurements by more, nearly always falling short, and sometimes had the wrong sign.", "The highest power factor is sought among the dopings of 10¹⁷ to 10²¹ per cm³ that give the coefficient the carriers' own sign, and leave the Fermi level within 0.5 eV of the gap.", "Doping only moves the Fermi level in the static crystal's bands, which is crude at 10²¹ per cm³. Phonon drag and polarons are left out, and whether the crystal can be so doped or so heated isn't calculated.", "The remaining notes are on the crystal's structure and ground state.", "Tb is calculated as trivalent, with its 4f electrons held in the core, so their moment and levels are left out. Its PAW file is pslibrary's, regenerated with an added f projector that was set by agreement with VASP.", "The gap in r²SCAN+rVV10 is typically 20 to 30% too narrow, by our tests."], "caution": "Some of these results are doubtful; see the notes after them.", "structure": {"cell": {"a": 3.755, "c": 30.834}, "sites": [["Tb", "6c", 0, 0, 0.1146], ["H", "6c", 0, 0, 0.1867], ["H", "6c", 0, 0, 0.4544], ["Br", "6c", 0, 0, 0.2816]], "relaxed_in": "r²SCAN+rVV10", "starting_structure": "a calculated one from the Materials Project"}, "values": {"net_doping_per_cm3": [1e+18, 1e+19, 1e+20, 1e+21], "seebeck_coefficient_microvolt_per_K": {"300 K": [421, 224, 53, null], "600 K": [483, 286, 97, null], "900 K": [520, 322, 129, null]}, "seebeck_coefficient_with_scattering_by_density_of_states_microvolt_per_K": {"300 K": [407, 214, 46, null], "600 K": [472, 275, 86, null], "900 K": [507, 309, 115, null]}, "seebeck_coefficient_by_axis_microvolt_per_K": {"a": {"300 K": [421, 224, 53, null], "600 K": [484, 286, 97, null], "900 K": [520, 322, 129, null]}, "c": {"300 K": [325, 124, -63, null], "600 K": [375, 174, -48, null], "900 K": [406, 205, -7, null]}}, "conductivity_over_relaxation_time_1e18_per_ohm_m_s": {"300 K": [0.1, 1.0, 9.1, null], "600 K": [0.096, 0.95, 8.8, null], "900 K": [0.091, 0.9, 8.5, null]}, "conductivity_over_relaxation_time_by_axis_1e18_per_ohm_m_s": {"a": {"300 K": [0.15, 1.5, 14, null], "600 K": [0.14, 1.4, 13, null], "900 K": [0.14, 1.4, 13, null]}, "c": {"300 K": [0.00051, 0.0039, 0.0042, null], "600 K": [0.00022, 0.0018, 0.0041, null], "900 K": [0.00012, 0.0011, 0.0036, null]}}, "fermi_level_below_the_valence_band_top_eV": {"300 K": [-0.07, 0.0, 0.14, null], "600 K": [-0.18, -0.06, 0.13, null], "900 K": [-0.31, -0.12, 0.11, null]}, "conductivity_mass_in_electron_masses": {"300 K": [0.28, 0.28, 0.31, null], "600 K": [0.29, 0.3, 0.32, null], "900 K": [0.31, 0.31, 0.33, null]}, "seebeck_mass_in_electron_masses": {"300 K": [0.57, 0.55, 0.38, null], "600 K": [0.46, 0.45, 0.37, null], "900 K": [0.41, 0.4, 0.35, null]}, "highest_power_factor_over_relaxation_time_1e10_W_per_m_K2_s": {"300 K": 5.5, "600 K": 11, "900 K": 15}, "doping_at_that_power_factor_per_cm3": {"300 K": 2e+19, "600 K": 4e+19, "900 K": 6e+19}, "seebeck_coefficient_at_that_power_factor_microvolt_per_K": {"300 K": 167, "600 K": 172, "900 K": 172}, "gap_of_these_bands_eV": 2.02}, "ground_state": {"method": "r²SCAN+rVV10", "program": "our DFT code", "energy_above_hull_meV_per_atom": 0, "magnetic_order_without_4f_moments": "none"}, "notes_on_the_results": {"notes": ["The bands have a gap of 2.02 eV, against a gap of 2.03 eV without spin–orbit coupling. The 4f electrons of Tb are held in the core. That leaves out their moments, which would scatter the carriers, and their levels, which may lie in the gap and trap them.", "Within 0.3 eV of their top, the valence bands have maxima at Γ (one valley).", "The sums count the calculated bands' states within 1.2 eV of the band edges, with BoltzTraP2's limit on the Fermi function's argument (fd._FD_XMAX) set to 60. For the second set, our script finds the mean squared velocity at each energy in bins of 0.005 meV, on up to eight randomly shifted k-meshes.", "BoltzTraP2 interpolated the bands from 711 k-points that symmetry leaves distinct, and misses further points near the edges by about 1 meV. The crystal's lattice planes lie up to 10.3 Å apart, so each k-point near a band edge was put on a line of 12 across the zone, at right angles to those planes. As a check, the sums were repeated with lines of half as many, and with a Fourier series that is smoother from one line to the next, each time with other random shifts. That changes the given tables of Seebeck coefficients and conductivities by 1% or less, with a coefficient's size taken as at least 86 μV/K and at most 500.", "A null Seebeck coefficient at one doping is where the Fermi level would lie over 0.5 eV beyond the gap, which wasn't calculated.", "The values without an axis are for grains of all orientations side by side. It can conduct under 5% as well along c as it does at best, so the coefficient there is of little use."]}, "run_times": {"this_property": ["VASP, r²SCAN single point, 2 runs (8 atoms): 30 s (49 k-points, light settings) and 38 s (169 k-points) on 4 vCPUs.", "VASP, r²SCAN single point with band energies (8 atoms, 100 k-points, bands at 87 k-points): 77 s on 4 vCPUs (AMD EPYC).", "VASP, r²SCAN+SOC single point with band energies, 5 runs (8 atoms, 100 k-points): from 2.5 min (bands at 49 k-points) to 10 min (bands at 198 k-points) on 16 vCPUs (AMD EPYC), summing to 32 min.", "BoltzTraP2, band interpolation and Boltzmann transport, 3 runs (8 atoms, 5 bands): from 14 s (497 irreducible k-points) to 18 s (711 irreducible k-points) on 4 vCPUs (AMD EPYC), summing to 48 s.", "BoltzTraP2, band interpolation and search for valleys (8 atoms, 5 bands, 321 irreducible k-points): 4 s on 4 vCPUs (Intel Xeon).", "Together these used 8.9 vCPU-hours."]}}